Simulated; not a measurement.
{"formula": "MgRhF5", "space_group": "C2/c", "property": "band gap", "method": {"name": "HSE06, without phonons or spin–orbit coupling, but for the values that name the coupling", "program": "dft", "known_error": "In our tests on 13 compounds of Ru, Rh or Os without moments, to which it gave under 2.3 eV, HSE06's gap was always wider than the measured one, by 0.35 eV on average."}, "notes": ["If this gap lies between the filled and the empty d levels of Rh, excitations within that shell can absorb light far below it.", "Coordinates of k are in the reciprocal axes of the conventional cell."], "caution": "The crystal's structure or ground state is in some doubt; see the notes after the results.", "structure": {"cell": {"a": 5.179, "b": 10.076, "c": 7.27, "beta": 108.71}, "sites": [["Mg", "4e", 0, 0.272, 0.25], ["Rh", "4a", 0, 0, 0], ["F", "4e", 0, 0.9174, 0.25], ["F", "8f", 0.1988, 0.1556, 0.1398], ["F", "8f", 0.1746, 0.3868, 0.4612]], "relaxed_in": "r²SCAN", "starting_structure": "a calculated one from the Alexandria database"}, "values": {"band_gap_eV": 3.62, "gap_type": "direct", "valence_top_at": "zone-boundary point k = (0, 1, 0)", "conduction_bottom_at": "zone-boundary point k = (0, 1, 0)", "least_direct_gap_eV": 3.62, "band_gap_with_spin_orbit_eV": 3.57}, "ground_state": {"method": "r²SCAN", "program": "dft", "energy_above_hull_meV_per_atom": 117, "band_gap_eV": 1.75, "magnetic_order": "none"}, "notes_on_the_results": {"notes": ["The gap with spin–orbit coupling is HSE06's, less the 0.05 eV that the coupling takes from the gap in r²SCAN on this structure.", "The remaining notes are on the crystal's structure and ground state.", "The crystal's relaxation moved far from the starting structure.", "Another structure of this formula, one built by analogy with a form of MgCoF₅, in space group C2/c too but with its atoms arranged differently, lies 38 meV per atom below the crystal."]}, "run_times": {"this_property": ["HSE06 single point with band energies (14 atoms, 75 k-points, bands at 7 k-points): 29 s on 16 vCPUs (AMD EPYC).", "r²SCAN+SOC single point with band energies (14 atoms, 60 k-points, with a search for the band edges over many further k-points): 10 s on 16 vCPUs (AMD EPYC).", "Together these used 10 vCPU-minutes.", "Of these, the runs added for a study of the band edges with spin–orbit coupling (methods run: r²SCAN+SOC) used 2.7 vCPU-minutes.", "A calculation may also rest on runs that weren't added for it."]}}